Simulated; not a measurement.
{"formula": "RbK3Cr2O8", "space_group": "P-3m1", "property": "effective masses", "method": {"name": "r²SCAN without spin–orbit coupling or phonons, as the bare bands' conductivity masses, averaged over each edge's carriers at 300 K", "program": "The DFT code and BoltzTraP2 26.3.1"}, "notes": ["A carrier's mass is the harmonic mean over directions.", "The distance to the next band is the least at one k-point, among the states within 0.1 eV of the edge.", "The remaining notes are on the crystal's structure and ground state.", "In a chromate or an alkali metal's vanadate, the gap in r²SCAN can be too wide, as four were by 15 to 23% in our tests."], "caution": "Some of these results are doubtful; see the notes after them.", "values": {"electron_mass_mₑ": 6.9, "electron_masses_by_direction_mₑ": {"in the ab plane": 5.9, "along c": 10}, "electron_density_of_states_mass_mₑ": 9.6, "effective_density_of_conduction_states_at_300_K_per_cm3": 7.5e+20, "conduction_bottom_at": "M", "distance_to_the_next_conduction_band_eV": 0.04, "hole_mass_mₑ": 9.5, "hole_masses_by_direction_mₑ": {"in the ab plane": 7.2, "along c": 26}, "hole_density_of_states_mass_mₑ": 13, "effective_density_of_valence_states_at_300_K_per_cm3": 1.1e+21, "valence_top_at": "Γ", "distance_to_the_next_valence_band_eV": 0.0}, "structure": {"cell": {"a": 5.924, "c": 8.568}, "sites": [["Rb", "1a", 0, 0, 0], ["K", "1b", 0, 0, 0.5], ["K", "2d", "1/3", "2/3", 0.2157], ["Cr", "2d", "1/3", "2/3", 0.6986], ["O", "2d", "1/3", "2/3", 0.5091], ["O", "6i", 0.1824, 0.8176, 0.7638]], "relaxed_in": "r²SCAN", "starting_structure": "a calculated one from the Alexandria database"}, "ground_state": {"method": "r²SCAN", "program": "dft", "energy_above_hull_meV_per_atom": 56, "magnetic_order": "none"}, "notes_on_the_results": {"notes": ["Two bands meet at the valence top, to within 5 meV."], "on_the_method": {"known_error": "We have no test on bands as narrow as its electrons' and holes', whose masses depend strongly on the functional, and whose real carriers often hop as small polarons."}}, "run_times": {"this_property": ["r²SCAN single point with band energies (14 atoms, 36 k-points, bands at 31 k-points): 18 s on 4 vCPUs (Intel Xeon).", "r²SCAN single point with band energies, 3 runs (14 atoms, 36 k-points): from 16 s (bands at 169 k-points) to 32 s (bands at 320 k-points) on 16 vCPUs (Intel Xeon), summing to 72 s.", "BoltzTraP2, band interpolation and Boltzmann transport (14 atoms, 10 bands, 160 irreducible k-points): 7 s on 4 vCPUs (AMD EPYC).", "Together these used 21 vCPU-minutes."]}}